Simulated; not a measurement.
{"formula": "Mg2HgCdSe4", "space_group": "I-42m", "property": "point defect", "of": {"defect": "Cd on Hg's site"}, "method": {"name": "r²SCAN+rVV10 supercell at one k-point, searched from several starting structures in PBEsol, corrected for its size, and set against HSE06's band edges", "program": "VASP 6.6.1, with our DFT code for the band edges and the permittivity, and pydefect 0.10.1 for the correction"}, "notes": ["Charges from +2 to −2 were calculated, in a supercell of 48 atoms whose images lie 11.3 Å apart. There, at one mean-value k-point, away from Γ, VASP relaxed 16 defect structures with PBEsol, and then, with r²SCAN+rVV10, the best at each charge that the defect held. A relaxation stops, often at its first step in the second functional, once it is predicted to gain under 4 meV more in the first or 8 meV in the second, and that gain is counted. One that runs out of steps may have up to 50 meV left. The size correction (after Kumagai and Oba) uses a static permittivity of 9.5 to 10.3 by axis.", "An electron that might trap itself beside it wasn't sought. Only the nearest neighbours are listed, so longer bonds may be left out.", "The remaining notes are on the crystal's structure and ground state.", "The gap in r²SCAN+rVV10 is typically 20 to 30% too narrow, by our tests.", "With spin–orbit coupling a gap in r²SCAN+rVV10 is usually too narrow, so it needn't be nearer the real one than the gap without."], "values": {"host_band_gap_eV": 1.98, "stable_charges": [0], "transition_levels": [], "formation_energy_with_fermi_level_at_valence_band_top_eV": {"+2": 0.78, "0": -0.09}, "formation_energy_with_fermi_level_in_mid_gap_eV": -0.09, "growth_for_these_energies": {"favours_the_defect": "most", "chemical_potentials_from_elements_at_0_K_eV": {"Cd": -1.39, "Hg": -0.44}, "in_equilibrium_with": ["the phases into which the crystal would decompose, in its place", "solid CdSe from the Materials Project", "solid HgSe from the Materials Project"]}}, "structure": {"cell": {"a": 6.047, "c": 11.946}, "sites": [["Mg", "4d", 0, 0.5, 0.25], ["Hg", "2a", 0, 0, 0], ["Cd", "2b", 0, 0, 0.5], ["Se", "8i", 0.2481, 0.2481, 0.3686]], "relaxed_in": "r²SCAN+rVV10", "starting_structure": "a calculated one from the Alexandria database"}, "ground_state": {"method": "r²SCAN+rVV10", "program": "our DFT code", "energy_above_hull_meV_per_atom": 26, "magnetic_order": "none"}, "notes_on_the_results": {"notes": ["Aligned by the mean electrostatic potential, HSE06's valence-band top lies 0.29 eV below r²SCAN+rVV10's, and its conduction-band bottom 0.20 eV above r²SCAN+rVV10's, whose gap is 1.49 eV with the supercell's settings. These values leave out spin–orbit coupling, which narrows the ground state's gap by 0.11 eV. Unless it is said below, a deep level stays put while those edges move, so its depth changes by that edge's shift.", "The defect is neutral at every Fermi level, with no level in the gap. No positive state was found to be stable in the gap (though the crossing (+2/0) lies only 0.44 eV inside the valence band).", "At a charge of 0, it has 4 Se at 2.65 Å, where Hg had 4 Se at 2.67 Å.", "These energies put the crystal 26 meV per atom above its competing phases of other formulas, which is within the functional's error, so it is taken as level with them, which narrows the chemical potentials' range or fixes them.", "When neutral it costs about nothing, so it mixes freely with the host."], "on_the_method": {"known_error": "This sort of defect wasn't checked systematically, but donors' levels deeper than 0.1 eV were 0.4 eV from measured ones on average, and anion vacancies' 0.6 eV; formation energies were 0.5 eV off for Schottky and Frenkel pairs, nearly all in halides, and a like calculation of neutral oxygen vacancies was 0.8 eV off."}}, "run_times": {"this_property": ["Our DFT code, r²SCAN single point, 2 runs (8 atoms): 9 s (75 k-points) and 14 s (200 k-points) on 4 vCPUs (AMD EPYC).", "Our DFT code, r²SCAN single point with band energies, 2 runs (8 atoms, 75 k-points): 8 s (bands at 3 k-points) and 26 s (bands at 49 k-points) on 4 vCPUs (AMD EPYC).", "Our DFT code, HSE06 single point with band energies (8 atoms, 75 k-points, bands at 1 k-point): 48 s on 16 vCPUs (AMD EPYC).", "Our DFT code, r²SCAN single point with band energies (8 atoms, 5×5×5 k-mesh, bands at 4 k-points): 7 s on 4 vCPUs (Intel Xeon 6975P-C).", "Our DFT code, r²SCAN DFPT Γ-point phonons, permittivity and Born charges with their ground state (8 atoms, 75 k-points, 7×7×7 k-mesh for the density and further k-points of its own for the field's response): 2.9 min on 4 vCPUs (Intel Xeon Platinum 8488C).", "pydefect, finite-size charge corrections, 15 runs: 2 to 3 s each on 4 vCPUs (AMD EPYC), summing to 33 s.", "Its runs, timed or not, include those on the perfect crystal, and any on an element, but not those behind its hull of competing phases."]}}